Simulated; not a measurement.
{"formula": "MgCd2ZnO4", "space_group": "Imma", "property": "Seebeck coefficient against doping and temperature", "of": {"carriers": "electrons"}, "method": {"name": "Boltzmann equation at a constant relaxation time, on r²SCAN's bands with spin–orbit coupling", "program": "The DFT code and BoltzTraP2 26.3.1", "known_error": "In our tests on 18 doped crystals with gaps under 1 eV in r²SCAN, it missed 76 measured coefficients by 24 μV/K in the median, and nine in ten by under 100."}, "notes": ["BoltzTraP2 interpolated the bands from 375 k-points that symmetry leaves distinct, and misses further points near the edges by about 2 meV.", "Each mass is that of one parabolic band with as many electrons and the same conductivity or Seebeck coefficient. Those are of the electrons alone, and count the undoped crystal's own among them.", "The values without an axis are for grains of all orientations side by side.", "While one sign of carrier conducts, the coefficient depends on how the relaxation time changes with energy, and not on its length. The second set of values has scattering in proportion to the density of states, which in doped crystals missed measurements by more, nearly always falling short, and sometimes had the wrong sign.", "The highest power factor is sought among the dopings of 10¹⁷ to 10²¹ per cm³ that give the coefficient the carriers' own sign, and leave the Fermi level within 0.5 eV of the gap.", "Doping only moves the Fermi level in the static crystal's bands, which is crude at 10²¹ per cm³. Phonon drag and polarons are left out, and whether the crystal can be so doped or so heated isn't calculated.", "The remaining notes are on the crystal's structure and ground state.", "The gap of an oxide of Zn, Cd, In or tetravalent Sn in r²SCAN is often half the real one."], "caution": "Some of these results are doubtful; see the notes after them.", "structure": {"cell": {"a": 6.327, "b": 6.345, "c": 8.975}, "sites": [["Mg", "4c", 0.25, 0.25, 0.25], ["Cd", "4a", 0, 0, 0], ["Cd", "4d", 0.25, 0.25, 0.75], ["Zn", "4b", 0, 0, 0.5], ["O", "8h", 0, 0.0206, 0.2577], ["O", "8i", 0.2314, 0.25, 0.4894]], "relaxed_in": "r²SCAN", "starting_structure": "a calculated one from the Alexandria database"}, "values": {"net_doping_per_cm3": [1e+18, 1e+19, 1e+20, 1e+21], "seebeck_coefficient_microvolt_per_K": {"300 K": [-292, -120, -31, null], "600 K": [-382, -194, -62, null], "900 K": [-420, -244, -90, null]}, "seebeck_coefficient_with_scattering_by_density_of_states_microvolt_per_K": {"300 K": [-244, -84, -15, null], "600 K": [-331, -148, -32, null], "900 K": [-379, -193, -50, null]}, "seebeck_coefficient_by_axis_microvolt_per_K": {"a": {"300 K": [-292, -120, -31, null], "600 K": [-382, -194, -62, null], "900 K": [-419, -244, -90, null]}, "b": {"300 K": [-292, -120, -31, null], "600 K": [-382, -194, -62, null], "900 K": [-421, -244, -90, null]}, "c": {"300 K": [-293, -120, -31, null], "600 K": [-382, -194, -62, null], "900 K": [-418, -244, -90, null]}}, "conductivity_over_relaxation_time_1e18_per_ohm_m_s": {"300 K": [0.13, 1.3, 11, null], "600 K": [0.13, 1.2, 11, null], "900 K": [0.13, 1.2, 11, null]}, "conductivity_over_relaxation_time_by_axis_1e18_per_ohm_m_s": {"a": {"300 K": [0.13, 1.3, 11, null], "600 K": [0.13, 1.2, 11, null], "900 K": [0.13, 1.2, 11, null]}, "b": {"300 K": [0.13, 1.3, 11, null], "600 K": [0.13, 1.2, 11, null], "900 K": [0.13, 1.2, 11, null]}, "c": {"300 K": [0.13, 1.3, 11, null], "600 K": [0.13, 1.2, 11, null], "900 K": [0.13, 1.2, 11, null]}}, "undoped_seebeck_coefficient_microvolt_per_K": {"600 K": -482, "900 K": -299}, "undoped_seebeck_coefficient_with_scattering_by_density_of_states_microvolt_per_K": {"600 K": -791, "900 K": -512}, "undoped_seebeck_coefficient_by_axis_microvolt_per_K": {"a": {"600 K": -489, "900 K": -299}, "b": {"600 K": -545, "900 K": -328}, "c": {"600 K": -415, "900 K": -273}}, "undoped_conductivity_over_relaxation_time_1e18_per_ohm_m_s": {"600 K": 0.00069, "900 K": 0.032}, "undoped_conductivity_over_relaxation_time_by_axis_1e18_per_ohm_m_s": {"a": {"600 K": 0.00068, "900 K": 0.031}, "b": {"600 K": 0.00067, "900 K": 0.031}, "c": {"600 K": 0.00072, "900 K": 0.032}}, "undoped_carriers_of_each_sign_per_cm3": {"600 K": 4500000000000000.0, "900 K": 2.2e+17}, "fermi_level_above_the_conduction_band_bottom_eV": {"300 K": [-0.02, 0.07, 0.34, null], "600 K": [-0.1, 0.04, 0.33, null], "900 K": [-0.2, 0.0, 0.32, null]}, "conductivity_mass_in_electron_masses": {"300 K": [0.21, 0.22, 0.26, null], "600 K": [0.22, 0.23, 0.26, null], "900 K": [0.23, 0.24, 0.27, null]}, "seebeck_mass_in_electron_masses": {"300 K": [0.21, 0.21, 0.22, null], "600 K": [0.21, 0.21, 0.23, null], "900 K": [0.21, 0.22, 0.23, null]}, "highest_power_factor_over_relaxation_time_1e10_W_per_m_K2_s": {"300 K": 1.9, "600 K": 5.1, "900 K": 9.3}, "doping_at_that_power_factor_per_cm3": {"300 K": 8e+18, "600 K": 2e+19, "900 K": 4e+19}, "seebeck_coefficient_at_that_power_factor_microvolt_per_K": {"300 K": -132, "600 K": -133, "900 K": -135}, "gap_of_these_bands_eV": 0.98}, "ground_state": {"method": "r²SCAN", "program": "dft", "energy_above_hull_meV_per_atom": 77, "magnetic_order": "none"}, "notes_on_the_results": {"notes": ["The undoped crystal's own electrons and holes change the coefficient by 10 μV/K or more up to 10¹⁸ per cm³ at 900 K, and the second set's often at heavier doping and lower temperature too. Those values hang on the gap, and on giving electrons and holes the same relaxation time. r²SCAN usually makes a gap too narrow. HSE06 gives these bands a gap of 1.92 eV.", "The bands have a gap of 0.98 eV, against a gap of 0.99 eV without spin–orbit coupling.", "Within 0.3 eV of their bottom, the conduction bands have minima at Γ (one valley).", "The undoped values hang on the gap, and the coefficient above all on the assumption that electrons and holes have the same relaxation time. At 600 K they hold only for a perfect crystal, since a real one's defects can outnumber so few carriers. At 600 K the coefficient can be tens of μV/K off, since the sums count no state over 18 kT from the Fermi level. At 300 K the gap is too wide for the sums to give them.", "A null Seebeck coefficient at one doping is where the Fermi level would lie over 0.5 eV beyond the gap, which wasn't calculated."]}, "run_times": {"this_property": ["r²SCAN+SOC single point with band energies, 3 runs (16 atoms, 5×5×5 k-mesh): from 23 s (bands at 46 k-points) to 53 s (bands at 180 k-points) on 16 vCPUs (AMD EPYC), summing to 2.0 min.", "BoltzTraP2, band interpolation and Boltzmann transport (16 atoms, 9 bands, 375 irreducible k-points): 5 s on 4 vCPUs (AMD EPYC).", "BoltzTraP2, band interpolation and search for valleys (16 atoms, 9 bands, 375 irreducible k-points): 3 s on 4 vCPUs (AMD EPYC).", "Together these used 32 vCPU-minutes."]}}